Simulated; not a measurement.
{"formula": "Sc2CrRu3", "space_group": "P6_3/mmc", "property": "magnetic ground state among collinear orders", "method": {"name": "r²SCAN", "program": "dft", "known_error": "On metals of V to Ni other than oxides and halides in our tests, it told rightly whether a magnet has a net moment or is an antiferromagnet in 82 of 96, made strong magnets' net moments 14% too large on average, and gave moments to 13 of 22 that have no magnetic order. Its competing phases and elements may have used any of our builds. Put on one zero, their energies agreed within 0.13 meV per atom in nine of ten, but about one magnetic run in fifty ended in another state."}, "notes": ["The moments are spins alone, and a site's is that within a sphere whose radius is about 0.4 of its atom's shortest bond.", "r²SCAN puts the magnetic metals Cr, Fe and Co too low in energy beside many of their compounds, so one that has been made can seem unstable, most of all where that element is among its competing phases.", "Plain r²SCAN's moments in the antiferromagnetic metals that we tested were about right where the measured ones are large, but 1 to 2 μB too high where those are about 2 μB or less. Plain r²SCAN also gives moments, small or large, to many metals that have no magnetic order."], "caution": "Some of these results are doubtful; see the notes after them.", "values": {"magnetic_order": "antiferromagnetic", "kind_of_order_is_decided_in_this_method": true, "net_moment_μB_per_formula_unit": 0.0, "site_moments_μB": {"Sc": [0.11, -0.11], "Cr": [2.38, -2.38]}, "list_of_orders": [{"order": "the ground state's order (spins opposed in all of the Cr–Cr pairs at 4.01 Å and none at 5.27 Å)", "energy_meV_per_magnetic_atom": -98}, {"order": "spins opposed in half of the Cr–Cr pairs at 4.01 Å and none at 5.27 Å", "energy_meV_per_magnetic_atom": -50}, {"order": "spins opposed in all of the Cr–Cr pairs at 4.01 Å and 2/3 at 5.27 Å", "energy_meV_per_magnetic_atom": -32}, {"order": "parallel spins on Cr with Ru opposed", "energy_meV_per_magnetic_atom": 0}]}, "structure": {"cell": {"a": 5.219, "c": 8.15}, "sites": [["Sc", "4f", "1/3", "2/3", 0.0663], ["Cr", "2a", 0, 0, 0], ["Ru", "6h", 0.8281, 0.6562, 0.25]], "relaxed_in": "r²SCAN", "starting_structure": "a calculated one from the Alexandria database"}, "ground_state": {"method": "r²SCAN", "program": "dft", "energy_above_hull_meV_per_atom": 50}, "notes_on_the_results": {"notes": ["By their coarse meshes of k-points, the list's energies can be several meV off.", "Spins are opposed in all of the Cr–Cr pairs at 4.08 Å and in none at 5.22 Å. The spins form alternating (001) layers, 4.1 Å apart.", "This is the lowest state found from eight collinear starts. The list's distances and energies, per Cr, are from rougher runs with fewer k-points, on the structure relaxed from parallel spins. With the two compared states relaxed and with the full k-points, this state lies 114 meV per Cr below the state whose large Cr spins are parallel. The list leaves out further states, from +29 up."]}}